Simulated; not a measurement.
{"material": "amorphous Si₃₇Sr₃₅Al₁₉Ti₉ oxide", "family": "silicate, aluminate and oxynitride glasses", "design": {"Al": 19, "Mg": 0, "Sr": 35, "La": 0, "Y": 0, "Sc": 0, "Ta": 0, "Ti": 9, "nitrogen": 0}, "nominal_atomic_percent": {"Si": 14.48, "Sr": 13.7, "Al": 7.44, "Ti": 3.52, "O": 60.86}, "method": "A learned potential (a NEP fitted to r²SCAN) cooled 15 melts of about 401 atoms from 3534 K at 7 K/ps in LAMMPS. Its dynamics became unstable in 1 more. Anions were kept from pairing in the melts, and any percentage of N in the name is of the anions. The densities and neighbours are the potential's, at 300 K, over the 15 that stayed amorphous. The mean coordination counts the anions around a cation, which lie within 2.4 Å of Al, 2.1 Å of Si, 3.3 Å of Sr and 2.55 Å of Ti. The neighbours are counted in the same way. The rest are means over small cells, which the potential quenched faster. r²SCAN in the DFT code relaxed the atoms without spin, in a cell whose volume the potential had set, and HSE06 was run on the result. A gap lies between a cell's highest filled and lowest empty levels at Γ, so tail and defect states count. The formation energy is from the elements' crystals and O₂ and N₂ molecules, with no correction. The quench is many orders of magnitude faster than any real melt's, and the glass has no hydrogen or pores, so a deposited film may be denser or lighter. This composition may crystallise or unmix when it is really melted.", "check_against_measurements": {"summary": "This method's density was compared with 56 measurements on bulk silicate, aluminate and oxynitride glasses, of which 23 were new after the potential's last refit. It was 4% low on average and 11% low at worst, in the only glass with Ta, and a change between two glasses was off by 3.7% (root mean square). Only one glass had Ti, and every one with nitrogen also had Mg, Sr, Sc, Y or La. The number density is the same quantity over the known mean mass, so it has the same errors. No deposited film was compared, and nor was any gap, formation energy or coordination number.", "properties": {"density": {"bar": "met", "least_change_taken_as_resolved": "8%"}, "number density": {"bar": "met", "least_change_taken_as_resolved": "8%"}}}, "density_g_per_cm3": {"mean": 3.347, "standard_error": 0.008}, "atoms_per_nm3": {"mean": 68.316, "standard_error": 0.171}, "mean_coordination": {"mean": 5.187, "standard_error": 0.01}, "formation_energy_ev_per_atom": {"mean": -3.16, "standard_error": 0.004}, "r2scan_gap_ev": {"mean": 3.812, "standard_error": 0.212}, "hse06_gap_ev": {"mean": 5.126, "standard_error": 0.184}, "each_glass_density_g_per_cm3": [3.344, 3.338, 3.297, 3.316, 3.33, 3.336, 3.367, 3.429, 3.335, 3.381, 3.337, 3.328, 3.391, 3.343, 3.333], "neighbours": {"Al": {"O": {"number": 4.092, "distance_angstrom": 1.774}}, "Si": {"O": {"number": 4.001, "distance_angstrom": 1.636}}, "Sr": {"O": {"number": 7.132, "distance_angstrom": 2.688}}, "Ti": {"O": {"number": 4.801, "distance_angstrom": 1.923}}}, "small_cells": {"asked": 6, "relaxed": 6, "with_hse06": 6, "whose_relaxation_ended_early": 0, "with_crystalline_order": 0}, "run_times": ["a learned potential's quench at 7 K/ps in LAMMPS, 4 melts to a run, 4 runs (401 atoms): 2,803 to 3,144 s each on 4 vCPUs (AMD EPYC, Intel Xeon).", "a learned potential's quench of 6 small cells in LAMMPS (82 atoms): 303 s on 4 vCPUs (AMD EPYC).", "r²SCAN relaxation, 6 runs (79 to 82 atoms): 33 to 73 s each on 16 vCPUs (AMD EPYC, Intel Xeon).", "r²SCAN single point, 6 runs (79 to 82 atoms): 6 to 11 s each on 16 vCPUs (AMD EPYC).", "HSE06 single point, 6 runs (79 to 82 atoms): 14 to 29 s each on 16 vCPUs (AMD EPYC, Intel Xeon)."]}